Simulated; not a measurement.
{"formula": "Pt8Cu2Au", "space_group": "C2/m", "property": "optical response and colour of a metal", "method": {"name": "r²SCAN", "program": "dft", "known_error": "In our tests on 21 metals, its reflectance near 633 nm missed the measured one by 4 percentage points in the median, but by 19 to 28 in copper, TiN and AuAl₂, and in an earlier test by 38 in VN."}, "notes": ["The spectrum is that of independent particles, without local fields or spin–orbit coupling. The free electrons' damping isn't calculated, but taken as 0.1 eV. The transitions between bands are smeared by 0.1 eV, and their lifetimes, which would smooth peaks and dips, are left out.", "A reflectance is a flat surface's at normal incidence, and the colour is that of its mirror reflection in daylight. They and ε are means over polarisations. The film is free-standing and has that mean ε, and the sunlight is AM1.5G. The sphere is far smaller than the wavelength, and a value for a range is a mean over photon energy.", "The lowest plasmon is taken as the first energy at which ε₁ rises through zero with an ε₂ under 2, or under 5 if that zero is sharp."], "values": {"unscreened_plasma_energy_of_free_electrons_eV": 3.61, "least_unscreened_plasma_energy_over_polarisations_eV": 3.25, "polarisation_of_plasmon_and_onset": "in the direction in which the crystal conducts best", "lowest_plasmon_eV": null, "interband_onset_eV": null, "reflectance_percent": {"450 nm": 68, "550 nm": 72, "633 nm": 74, "650 nm": 75}, "permittivity_at_633_nm": {"ε1": -21, "ε2": 25}, "interband_ε2": {"0.5 eV": 179, "0.75 eV": 114, "1 eV": 82, "1.25 eV": 58, "1.5 eV": 41, "2 eV": 24, "3 eV": 11, "5 eV": 4.8}, "plasmonic_quality_−ε1/ε2_at_633_nm": 0.83, "colour_CIELAB": {"L*": 88, "a*": 0, "b*": 4, "C*": 4}, "sunlight_absorbed_by_an_opaque_piece_percent": 25, "daylight_through_a_10_nm_film_percent": 18, "width_of_hyperbolic_range_eV": 0.0, "absorption_of_a_small_sphere_in_water_um2_per_um3": {"400 to 700 nm": 13, "700 to 1350 nm": 2.3}, "mean_interband_ε2_from_800_to_2500_nm": 87}, "structure": {"cell": {"a": 14.124, "b": 3.871, "c": 6.201, "beta": 105.3}, "sites": [["Pt", "4i", 0.0973, 0, 0.4566], ["Pt", "4i", 0.184, 0, 0.9112], ["Pt", "4i", 0.3572, 0, 0.8018], ["Pt", "4i", 0.4503, 0, 0.279], ["Cu", "4i", 0.272, 0, 0.3647], ["Au", "2a", 0, 0, 0]], "relaxed_in": "r²SCAN", "starting_structure": "a calculated one from the Alexandria database"}, "ground_state": {"method": "r²SCAN", "program": "dft", "energy_above_hull_meV_per_atom": 55, "magnetic_order": "none"}, "notes_on_the_results": {"notes": ["The free electrons' plasma energy is 3.61 eV (4.0 at 51° from c, 3.6 along b and 3.2 at 36° from a). The plasmon is given for light polarised in the direction in which the crystal conducts best. That polarisation's ε₁ first rises through zero at 5.90 eV, but with an ε₂ of 4.1 that is too damped to count as a plasmon. With such a loss a zero counts only if its width is under a fifth of its energy, and this one's width is 3.52 eV. That polarisation has no plasmon up to 24 eV.", "For light polarised in the direction in which the crystal conducts best, the ε₂ of the transitions between bands is already over 1 at 0.3 eV, the lowest energy that is looked at, so no onset is given.", "At 633 nm, depending on the polarisation, the reflectance runs from 72 to 77%, a contrast of 5 points.", "The absorption of a small sphere of it in water has no strong, clear peak between 0.5 and 5 eV, but rises to 102 μm² per μm³ by 5 eV. The sphere's plasmon needs ε₁ near −3.5 and a small ε₂.", "From 5.87 eV to 5.98 eV, ε₁ is negative for one polarisation and positive for another. But to count as hyperbolic it has to be larger in size than ε₂ in both, and no such range is 0.05 eV wide. Within that stretch it comes nearest at 5.93 eV, where ε is −0.16 + 3.7i at 5° from c and 0.16 + 4.1i nearly perpendicular to the bc plane."]}, "run_times": {"this_property": ["r²SCAN single point with independent-particle optics (11 atoms, 392 k-points, 196-point k-mesh for the optics, 193 bands, k·p interpolation between the k-points): 67 s on 16 vCPUs (AMD EPYC)."]}}